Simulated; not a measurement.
{"formula": "Sc2Si", "space_group": "P-62m", "property": "magnetic ground state among collinear orders", "method": {"name": "r²SCAN", "program": "dft", "known_error": "On metals with no moment on V to Ni or in an f shell in our tests, it told rightly whether a magnet has a net moment or is an antiferromagnet in 4 of 7, gave moments to 7 of 18 that have no magnetic order, and made weak magnets' moments several times too large. Its competing phases and elements may have used one too. Put on one zero, their energies agreed within 0.13 meV per atom in nine of ten, but about one magnetic run in fifty ended in another state."}, "notes": ["The moments are spins alone, and a site's is that within a sphere whose radius is about 0.4 of its atom's shortest bond.", "A label such as Sc1 counts that element's sites, in the structure's order.", "The polarisation is averaged over about 0.1 eV.", "r²SCAN can give a metal moments that are too large, or that the real one lacks, and can choose the wrong order."], "caution": "Some of these results are doubtful; see the notes after them.", "values": {"magnetic_order": "ferromagnetic", "kind_of_order_is_decided_in_this_method": true, "net_moment_μB_per_formula_unit": 1.93, "magnetisation_T": 0.37, "site_moments_μB": {"Sc1": 0.58, "Sc2": 0.48, "Si1": -0.06, "Si2": -0.06}, "spin_polarisation_at_fermi_level_percent": 41, "list_of_orders": [{"order": "parallel spins", "energy_meV_per_magnetic_atom": 0}, {"order": "spins opposed in 2/3 of the Sc1–Sc2 pairs at 3.15 Å and none of the Sc2–Sc2 pairs at 3.96 Å (0.2 to 0.5 μB on Sc)", "energy_meV_per_magnetic_atom": 29}, {"order": "parallel spins (0.2 to 0.5 μB on only 5/6 of the Sc)", "energy_meV_per_magnetic_atom": 32}]}, "structure": {"cell": {"a": 7.306, "c": 3.959}, "sites": [["Sc", "3f", 0.4098, 0, 0], ["Sc", "3g", 0.7452, 0, 0.5], ["Si", "1a", 0, 0, 0], ["Si", "2d", "1/3", "2/3", 0.5]], "relaxed_in": "r²SCAN", "starting_structure": "a calculated one from the Open Quantum Materials Database"}, "ground_state": {"method": "r²SCAN", "program": "dft", "energy_above_hull_meV_per_atom": 34}, "notes_on_the_results": {"notes": ["By their coarse meshes of k-points, the list's energies can be several meV off.", "This is the lowest state found from ten collinear starts. The list's distances and energies, per Sc, are from rougher runs with fewer k-points, on the structure relaxed from parallel spins. With the two compared states relaxed and with the full k-points, the best other state lies 23 meV per Sc higher. The list leaves out further states, from +57 up."]}}